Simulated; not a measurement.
{"material": "amorphous Ge₂₉Te₇₁", "family": "selector and phase-change alloys", "design": {"base": "Te", "second": "Ge", "second_percent": 29, "third": null, "third_percent": 0, "fourth": null, "fourth_percent": 0}, "nominal_atomic_percent": {"Ge": 29.0, "Te": 71.0}, "method": "One cell of this glass, which learned potentials quenched from the melt and DFT then relaxed. One cell's values scatter about the glass's. The melts were cooled under a load, which was chosen to bring six trial glasses near their measured densities. So fast a quench leaves more disorder than a real glass has, and the composition may really crystallise or unmix. VASP then calculated the cells in r²SCAN+rVV10 at one k-point, without spin. A cell counts as relaxed if no force is over 0.15 eV/Å. A learned potential proposes how the ions follow a strain or a field, and directions in which it slides are pinned. That can leave one cell's modulus a fifth too high. The moduli are Voigt's averages, an upper bound. Neighbours are counted within 0.4 Å of the sum of their covalent radii but not across four-membered rings, and their means are over the atoms. The mean bond length averages each kind of bond's median. The formation energy is from the elements' crystals and molecules, whose runs had their own cutoff and k-meshes, with no correction. The electrons' responses are plain r²SCAN's. The spectrum is of independent electrons on a finer mesh, with the empty bands raised by HSE06's shift. Tauc's line is fitted where α is 100,000 to 400,000 per cm. The index is at 1550 nm, from that spectrum alone. The index leaves out the defects' absorption, below the Tauc gap or under 0.25 eV in r²SCAN. A nearly gapless cell's index can be a fifth from the others'.", "check_against_measurements": {"summary": "Against measurements on chalcogenide films and glasses, this method's mean error, and its root-mean-square error in a change, were: density 3% low and 4% (32 cases, and 1 with no value); Young's modulus 14% low and 20% (32 cases); index 7% high and 11% (18 cases); dielectric constant κ 4% high and 24% (8 cases, and 2 with no value); Tauc gap 22% low and 29% (27 cases). Over amorphous materials of all sorts, they were 1% high and 2% for 50 bond lengths, and 1% high and 13% for 53 coordination numbers. Between like materials the Tauc gap did no better than predicting no change. There were too few cases to judge dielectric constant κ. No formation energy or thermal conductivity was compared.", "properties": {"density": {"bar": "met", "least_change_taken_as_resolved": "10%"}, "Young's modulus": {"bar": "missed, with an error in a change of 20%, against a bar of 13% and 44% for predicting no change", "least_change_taken_as_resolved": "22%"}, "refractive index": {"bar": "missed, with an error in a change of 11%, against a bar of 3.5% and 22% for predicting no change", "least_change_taken_as_resolved": "13%"}, "mean bond length": {"bar": "missed, with an error in a change of 2.7% among films, against a bar of 2% and 22% for predicting no change", "least_change_taken_as_resolved": "4%"}, "mean coordination number": {"bar": "missed, with an error in a change of 13% (15% among films), against a bar of 10% and 69% for predicting no change", "least_change_taken_as_resolved": "17%"}}, "failed": {"Tauc gap, between like materials": "an error in a change of 29%, against a bar of 9% and 24% for predicting no change"}}, "atoms_in_the_cell": {"Ge": 29, "Te": 71}, "density_g_per_cm3": 5.428, "youngs_modulus_gpa": 22.201, "mean_coordination": 2.74, "mean_bond_length_angstrom": 2.705, "formation_energy_ev_per_atom": 0.065, "refractive_index": 4.601, "tauc_gap_ev": 0.341, "bulk_modulus_gpa": 16.347, "shear_modulus_gpa": 8.715, "hse06_gap_between_levels_at_gamma_ev": 0.478, "failures": ["It gave no response to a field. Its gap in r²SCAN is under 0.25 eV, which is too narrow for a finite field."], "structure_from_the_learned_potential": {"cubic_cell_side_angstrom": 14.918, "positions_angstrom": {"Ge": [[1.959, 1.689, 3.782], [6.136, 14.416, 12.012], [6.322, 3.187, 12.046], [13.483, 10.653, 5.512], [0.99, 14.08, 12.051], [1.165, 12.606, 8.897], [13.966, 8.204, 9.669], [7.451, 13.375, 1.687], [0.392, 0.62, 0.316], [7.778, 1.655, 2.506], [1.509, 13.454, 4.92], [4.492, 7.216, 4.014], [9.935, 10.309, 1.036], [12.15, 9.496, 3.532], [6.473, 5.333, 14.74], [14.647, 12.047, 0.207], [10.004, 11.223, 7.04], [12.966, 7.141, 13.212], [12.901, 13.946, 8.176], [5.287, 0.738, 9.091], [10.482, 2.948, 6.584], [13.408, 5.745, 2.745], [1.982, 6.59, 7.355], [0.022, 10.357, 11.659], [0.18, 7.459, 14.53], [8.126, 11.966, 12.573], [8.84, 0.837, 9.8], [6.84, 1.866, 6.446], [2.964, 7.055, 11.552]], "Te": [[11.368, 2.983, 4.122], [8.171, 5.253, 1.859], [5.47, 9.485, 9.782], [9.183, 0.648, 6.84], [3.015, 9.425, 3.766], [13.152, 4.207, 0.636], [9.687, 10.47, 3.599], [6.71, 2.951, 8.895], [6.981, 7.77, 3.52], [4.872, 8.667, 12.41], [4.08, 10.698, 1.548], [7.881, 5.393, 12.586], [11.052, 14.078, 10.289], [7.133, 3.433, 4.351], [4.938, 3.283, 14.417], [0.372, 7.449, 2.235], [14.374, 1.622, 12.955], [7.593, 7.874, 6.518], [11.94, 0.695, 13.977], [7.68, 12.291, 6.247], [3.918, 0.787, 11.35], [8.124, 1.078, 12.676], [4.499, 6.611, 6.608], [2.367, 3.341, 9.932], [4.926, 7.33, 0.41], [6.261, 11.531, 3.067], [4.351, 5.233, 10.261], [1.843, 8.286, 9.389], [13.129, 14.443, 1.358], [13.679, 12.562, 12.578], [5.957, 10.139, 6.564], [3.432, 14.456, 3.424], [1.345, 9.754, 14.089], [5.988, 0.487, 0.945], [2.747, 12.229, 6.891], [10.947, 8.665, 9.788], [0.448, 7.908, 5.688], [12.528, 9.899, 0.88], [11.065, 8.765, 6.772], [12.593, 2.275, 7.997], [9.04, 14.5, 3.42], [9.903, 11.489, 9.666], [8.102, 9.284, 12.659], [0.461, 0.136, 9.361], [9.415, 12.693, 14.88], [0.079, 0.708, 5.305], [11.877, 9.37, 12.542], [7.876, 8.786, 0.423], [13.922, 3.974, 4.657], [7.374, 7.506, 9.43], [13.838, 11.339, 8.73], [2.927, 3.806, 4.924], [2.439, 11.761, 10.991], [5.63, 12.395, 13.52], [13.838, 5.837, 11.113], [6.795, 13.559, 9.613], [1.256, 2.736, 1.487], [4.713, 0.311, 6.578], [11.359, 2.277, 10.462], [0.631, 4.405, 7.972], [13.288, 6.74, 7.337], [1.752, 5.67, 13.426], [11.295, 6.979, 3.588], [9.186, 5.032, 7.425], [0.128, 11.795, 3.493], [11.163, 5.7, 14.364], [3.774, 5.189, 2.54], [11.662, 12.808, 5.758], [9.349, 2.912, 0.875], [2.131, 13.726, 14.738], [11.292, 5.659, 9.59]]}}, "structure_relaxed_by_dft": {"cubic_cell_side_angstrom": 15.06, "positions_angstrom": {"Ge": [[2.081, 1.644, 3.812], [6.081, 14.598, 12.138], [6.346, 3.142, 12.194], [13.394, 10.839, 5.64], [1.05, 14.219, 12.289], [1.242, 12.813, 9.021], [14.003, 8.321, 9.762], [7.411, 13.483, 1.823], [0.397, 0.449, 0.435], [7.821, 1.652, 2.576], [1.574, 13.638, 5.128], [4.257, 7.318, 4.073], [10.175, 10.642, 1.018], [12.607, 9.527, 3.285], [6.523, 5.313, 14.907], [14.851, 12.066, 0.2], [9.943, 11.233, 7.207], [13.023, 7.209, 13.256], [13.028, 14.148, 8.189], [5.311, 0.849, 9.196], [10.689, 2.941, 6.602], [13.481, 5.785, 2.752], [1.961, 6.858, 7.309], [0.237, 10.431, 11.809], [0.129, 7.493, 14.567], [8.119, 12.202, 12.731], [8.87, 0.755, 9.869], [7.009, 2.043, 6.6], [2.999, 7.162, 11.788]], "Te": [[11.587, 2.955, 4.128], [8.334, 5.167, 1.788], [5.848, 9.421, 9.954], [9.335, 0.695, 6.929], [2.909, 9.609, 3.648], [13.171, 4.223, 0.668], [10.123, 10.651, 3.578], [6.821, 3.037, 9.147], [6.691, 7.755, 3.294], [5.084, 8.639, 12.679], [4.31, 10.732, 1.555], [7.85, 5.334, 12.702], [11.221, 14.185, 10.353], [7.399, 3.571, 4.413], [4.902, 3.292, 14.558], [0.251, 7.543, 2.146], [14.448, 1.455, 13.241], [7.577, 8.055, 6.059], [11.996, 0.484, 14.244], [7.701, 12.319, 6.294], [3.905, 0.897, 11.474], [8.137, 1.055, 12.806], [4.508, 6.843, 6.697], [2.319, 3.531, 9.867], [5.228, 7.5, 0.527], [6.371, 11.563, 3.256], [4.307, 5.33, 10.394], [1.734, 8.33, 9.514], [13.251, 14.324, 1.428], [13.912, 12.593, 12.716], [5.969, 10.155, 6.674], [3.477, 14.481, 3.535], [1.446, 9.733, 14.163], [5.974, 0.483, 1.029], [2.885, 12.447, 7.067], [10.816, 8.724, 9.836], [0.381, 8.16, 5.692], [12.683, 10.082, 0.577], [11.012, 8.76, 6.721], [12.776, 2.503, 8.166], [9.016, 14.612, 3.545], [9.786, 11.429, 9.831], [8.097, 9.46, 12.852], [0.385, 0.123, 9.581], [9.4, 12.978, 15.06], [0.303, 0.82, 5.575], [11.768, 9.393, 12.596], [8.283, 8.965, 0.471], [14.1, 4.039, 4.674], [7.844, 7.691, 9.486], [14.052, 11.558, 8.431], [3.337, 3.607, 4.95], [2.51, 11.913, 11.112], [5.608, 12.555, 13.655], [13.88, 5.948, 11.121], [6.703, 13.693, 9.745], [1.264, 2.629, 1.532], [4.866, 0.496, 6.648], [11.542, 1.994, 10.588], [0.708, 4.595, 7.78], [13.275, 6.881, 7.431], [1.724, 5.674, 13.569], [11.406, 7.151, 3.512], [9.336, 5.061, 7.27], [15.043, 12.068, 3.805], [11.258, 5.782, 14.514], [3.666, 5.171, 2.646], [11.577, 12.898, 5.977], [9.501, 2.795, 0.948], [2.185, 13.731, 14.959], [11.325, 5.682, 9.34]]}}, "run_times": ["melt and quench on a learned NEP in LAMMPS, and an anneal on PET-MAD-S 1.6, 6 runs (100 atoms): 954 to 1,323 s each on 4 vCPUs (AMD EPYC).", "r²SCAN+rVV10 relaxation in VASP, 6 runs (100 atoms): 780 to 1,800 s each on 16 vCPUs (AMD EPYC, Intel Xeon).", "r²SCAN response to a field in VASP, with no result, 2 runs: 62 to 106 s each on 16 vCPUs (Intel Xeon).", "r²SCAN+rVV10 elastic constants in VASP, 6 runs (100 atoms): 850 to 1,568 s each on 16 vCPUs (AMD EPYC, Intel Xeon).", "HSE06 levels in VASP, 4 runs (100 atoms): 187 to 1,286 s each on 16 vCPUs (AMD EPYC, Intel Xeon).", "r²SCAN optical spectrum in VASP, 4 runs (100 atoms): 486 to 1,096 s each on 16 vCPUs (AMD EPYC, Intel Xeon).", "r²SCAN response to a field in VASP, 2 runs (100 atoms): 4,077 to 4,292 s each on 16 vCPUs (AMD EPYC).", "r²SCAN+rVV10 force constants in VASP, 2 runs (100 atoms): 515 to 1,008 s each on 16 vCPUs (AMD EPYC, Intel Xeon)."]}